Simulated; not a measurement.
{"step": "CH3CH2C(O)CHCCHC* + O* → CH3CH2C(O)CHCCC* + OH*", "face": "Ir(211)", "about": "Part of a network of reactions for the thermal atomic layer deposition of Ir on itself. The slab was cut from the crystal at rev-vdW-DF2's lattice (a = 3.859 Å), and is 8.5 Å thick, with its lowest 50% of atoms held. It has (111) terraces three atoms wide, between (100) steps. In rev-vdW-DF2's tests of this slab with Cl, CO and an adatom, a finer k-mesh than the energies' moved an energy of adsorption by up to 0.008 eV (0.4%), a wider cell (where the site was the same) by 0.009 eV (0.5%), and more held layers by 0.02 eV (1.2%), where the percentages are of those energies' mean size.", "method": "Plane-wave PAW DFT in our DFT code. rev-vdW-DF2 made the structures and vibrations, from starts that learned potentials proposed, and r²SCAN+rVV10, optB88-vdW and RPBE are single points on those structures. optB88-vdW is close kin to rev-vdW-DF2, so their agreement shows little, and RPBE has no dispersion, so it binds large fragments too weakly. A star marks what is adsorbed. Each fragment is alone in its cell on a clean face, where a film that grows is crowded and rough. Energies are electronic, with no zero-point energy unless they say so. The slab is Ir72, with its lowest 36 atoms held, in a cell of 1.09 nm² by 27.5 Å, with a dipole correction. Its k-mesh is 2×2 shifted for structures and 3×3 shifted for energies, which are extrapolated from a Gaussian smearing of 0.2 eV. Each energy had a search for lower electronic states. rev-vdW-DF2's also tested for a magnet, and the other methods have spin only where it found one. Wavenumbers are with the slab held still, so by the reduced mass the stretch of a bond to one of its atoms is too low, by up to about half where that atom is much the lighter. Reactants and products are each at their lowest found, and apart, from runs that aren't among those timed here. Atoms count as bonded within 1.22 times the sum of their covalent radii plus 0.1 Å, and hollows of different stacking aren't told apart.", "search": "The learned potential PET-MAD began 18 scans and 40 guesses with the bonds half made, and refined the lowest, which it also tried at 24 other places. Another learned potential climbed from 32 copies of the lowest tops. DFT tried 4 of the lowest paths, and a lower one may exist. Moves between sites and conformers are taken to be faster than the step. One calculator jumped between all these structures, which is the likely cause of any warning on its trajectory's energy.", "known_errors": ["Against 15 barriers of small molecules on Ru, Rh, Ir and NiAl, derived from measurements (three are those of functionals that match molecular beams, one of them RPBE), the mean absolute error was 0.41 eV (46% of the mean size) in rev-vdW-DF2, 0.50 (55%) in r²SCAN+rVV10, 0.35 (39%) in optB88-vdW and 0.16 (18%) in RPBE. On average rev-vdW-DF2 put the 7 from the gas 0.56 eV (77%) too low, the 5 splittings on the surface 0.29 eV (31%) too low and the 3 recombinations 0.28 eV (22%) too high. In rev-vdW-DF2, 29 differences between them of over 0.2 eV (0.87 on average) were 58% off, and 86% had the right sign. So rev-vdW-DF2 missed our pass mark (0.2 eV and 25%, with differences under 50% off and 85% right in sign). RPBE met it. Trends between faces are barely tested. No measured case had a halogen, a precursor or a large ligand, or was on Mo or a silicide.", "A random 162 steps were searched again on PET-MAD alone, about three times as hard and from another seed. In rev-vdW-DF2 its top was over 0.1 eV lower (about 14% of a typical barrier) in 24, and that much higher in 11. Only 10 of the lower ones were converged saddles that lead to the products, and those were at most 0.5 eV lower.", "As a test of the program alone, VASP made r²SCAN+rVV10 single points on the same structures for 1099 steps of smaller fragments without spin. Its barriers differed from our DFT code's by a mean 0.004 eV (0.6% of their mean size), and by at most 0.03."], "outcome": "The top is a saddle that was converged on DFT's forces, with a negative curvature along its mode. DFT relaxations from its two sides gave the structures before and after it. Those could stop at 0.05 eV/Å, so either may be a shelf and no true minimum.", "top_above_the_reactants_eV": {"rev-vdW-DF2": 2.16, "r²SCAN+rVV10": 2.38, "optB88-vdW": 2.15, "RPBE": 1.98, "range": "0.40 eV, 18% of their mean size (0.23 eV without RPBE)"}, "reaction_energy_eV": {"rev-vdW-DF2": 0.46, "r²SCAN+rVV10": 0.51, "optB88-vdW": 0.44, "RPBE": 0.29, "range": "0.22 eV, 52% of their mean size (0.07 eV without RPBE)", "signs": "agree"}, "rates": {"about": "By transition-state theory, at kT/h over the highest in free energy of the top and the two sides, with no tunnelling, diffusion or count of equivalent paths. Where two fragments meet, a constant is per site, and is to be multiplied by both coverages. The adsorbate's atoms vibrate harmonically on a rigid slab, with imaginary modes and those under 50 cm⁻¹ raised to that, which understates the entropy of what is loosely bound.", "°C": [200, 300, 400], "forward": {"rev-vdW-DF2_zero_point_change_to_the_top_eV": -0.19, "rev-vdW-DF2_prefactor_over_the_top_at_300_°C_per_s": "3.8e+13", "log10_rate_constant_per_s": {"rev-vdW-DF2": [-7.5, -3.7, -1.1], "r²SCAN+rVV10": [-9.9, -5.7, -2.8], "optB88-vdW": [-7.4, -3.7, -1.0], "RPBE": [-5.6, -2.1, 0.3], "range": [4.3, 3.6, 3.1], "range_without_RPBE": [2.5, 2.0, 1.8]}}, "backward": {"rev-vdW-DF2_zero_point_change_to_the_top_eV": -0.17, "rev-vdW-DF2_prefactor_over_the_top_at_300_°C_per_s": "6.7e+12", "log10_rate_constant_per_s": {"rev-vdW-DF2": [-3.5, -0.6, 1.4], "r²SCAN+rVV10": [-5.4, -2.2, 0.1], "optB88-vdW": [-3.6, -0.7, 1.3], "RPBE": [-3.3, -0.5, 1.5], "range": [2.1, 1.7, 1.4], "range_without_RPBE": [1.9, 1.6, 1.3]}}}, "in_rev-vdW-DF2": {"apart": {"CH3CH2C(O)CHCCHC*": "C to 3 Ir; C to 1 Ir (×2); C to 2 Ir; O to 1 Ir", "O*": "O to 2 Ir", "CH3CH2C(O)CHCCC*": "C to 3 Ir; C to 2 Ir; C to 1 Ir; O to 1 Ir", "OH*": "O to 2 Ir"}, "along_the_path": {"before": {"eV_against_the_top_on_the_structures_mesh": -1.73, "parting_C2–H3_Å": 1.1, "forming_H3–O16_Å": 2.72, "bonded": "C to 3 Ir; C to 1 Ir (×2); O to 1 Ir; O to 2 Ir"}, "top": {"eV_against_the_top_on_the_structures_mesh": 0.0, "parting_C2–H3_Å": 1.53, "forming_H3–O16_Å": 1.22, "bonded": "C to 3 Ir; C to 1 Ir (×2); O to 1 Ir; O to 2 Ir"}, "after": {"eV_against_the_top_on_the_structures_mesh": -1.41, "parting_C2–H3_Å": 3.12, "forming_H3–O16_Å": 0.98, "bonded": "C to 3 Ir; C to 2 Ir; C to 1 Ir; O to 1 Ir; O to 2 Ir"}}, "at_the_top": {"bonds_to_the_slab_Å": {"C1–Ir(s)": [2.02, 2.02, 2.12], "C2–Ir(s)": [2.27], "C4–Ir(s)": [1.98], "O8–Ir(s)": [2.02], "O16–Ir(s)": [2.03, 2.09]}, "own_bonds_Å": {"C1–C2": 1.45, "C2–C4": 1.46, "C4–C5": 1.38, "C5–C7": 1.42, "C7–O8": 1.28, "C7–C9": 1.51, "C9–C12": 1.52, "H3–O16": 1.22}, "bader_charge_e": -1.31, "bader_charges_e": {"C1": -0.35, "C2": -0.23, "C4": -0.15, "C5": -0.0, "C7": 0.75, "O8": -1.07, "C9": 0.04, "C12": 0.04, "O16": -0.89}, "work_function_eV": {"clean": 5.53, "with_it": 4.74}, "d_band_centre_of_the_bonded_atoms_when_clean_eV": -2.05, "largest_move_of_a_slab_atom_Å": 0.16, "wavenumbers_cm-1": "1697i 8i 55 98 124 148 160 192 251 264 304 325 378 402 429 473 478 485 549 570 620 667 760 812 886 945 995 1043 1045 1060 1138 1159 1237 1286 1313 1345 1370 1398 1406 1445 1452 1499 2925 2947 2960 3024 3028 3038", "structure_Å": "C1 0.00 0.00 0.14; C2 -0.74 -0.66 1.20; H3 -2.01 0.03 1.69; C4 -0.09 -1.90 1.60; C5 0.74 -2.15 2.67; H6 0.78 -1.39 3.46; C7 1.62 -3.25 2.86; O8 1.86 -4.20 2.03; C9 2.40 -3.33 4.15; H10 1.68 -3.33 4.98; H11 2.95 -2.37 4.25; C12 3.36 -4.51 4.24; H13 3.88 -4.49 5.21; H14 2.82 -5.46 4.16; H15 4.11 -4.48 3.44; O16 -3.22 -0.01 1.49; Ir(s) -1.18 0.57 -1.40; Ir(s) 0.99 -1.21 -1.29; Ir(s) 1.30 1.38 -0.56; Ir(s) -2.59 -1.28 0.04; Ir(s) -0.53 -3.03 0.04; Ir(s) 1.63 -4.66 0.07; Ir(s) -4.67 0.53 0.09"}}, "run_times": ["a search for a fragment's poses with the learned potential PET-MAD (87 atoms): 1,756 s on 16 vCPUs (Intel Xeon).", "a search for a step's saddles with the learned potential PET-MAD (88 atoms): 902 s on 16 vCPUs (Intel Xeon).", "rev-vdW-DF2 search for a saddle and its ends in our DFT code, with the learned potential PET-MAD choosing the steps, 2 runs (88 atoms): 523 to 1,545 s each on 16 vCPUs (AMD EPYC, Intel Xeon).", "rev-vdW-DF2 relaxation of a slab in our DFT code (72 atoms): 37 s on 16 vCPUs (AMD EPYC).", "rev-vdW-DF2 single point on a slab in our DFT code, with a search for lower electronic states, 3 runs (72 to 88 atoms): 43 to 546 s each on 16 vCPUs (AMD EPYC).", "r²SCAN+rVV10 single point on a slab in our DFT code, with a search for lower electronic states, 2 runs (72 to 88 atoms): 302 to 373 s each on 16 vCPUs (AMD EPYC).", "optB88-vdW single point on a slab in our DFT code, with a search for lower electronic states, 2 runs (72 to 88 atoms): 75 to 76 s each on 16 vCPUs (AMD EPYC).", "RPBE single point on a slab in our DFT code, with a search for lower electronic states, 2 runs (72 to 88 atoms): 53 to 55 s each on 16 vCPUs (AMD EPYC).", "searches for saddles and their ends with a learned potential, and not DFT (88 atoms): 20 s on one shared H100.", "rev-vdW-DF2 force constants of an adsorbate by finite differences in our DFT code, 3 runs (88 atoms): 616 to 804 s each on 16 vCPUs (AMD EPYC, Intel Xeon)."]}